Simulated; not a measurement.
{"formula": "Y5Ge3", "space_group": "I4/mcm", "property": "orbital make-up of the electronic states", "method": {"name": "r²SCAN, with Löwdin's projections of the states", "program": "our DFT code", "known_error": "In our tests on 61 crystals, our DFT code and VASP agreed within 0.05 eV on a centre and 1 point on a share nine times in ten, but another choice of orbitals often changes a share by 10 to 60% of itself, and typically moves a centre by 0.1 eV, or by 0.3 for an early metal's d and 0.7 for a metal's p."}, "notes": ["Our DFT code projects the states on free atoms' orbitals, made orthogonal by Löwdin's method, and our own script averages over energy, so counts and shares are approximate.", "A shell's centre is the mean energy of the middle 80% of its filled states, over all its element's atoms, and its marks are the means around their 10% and 90% points. Its count includes its share of the bonds, so a formally empty shell has one too.", "Energies are from the Fermi level, and states are counted down to −17 eV. A shell may have gaps between its marks, so its centre is a mean and needn't be a level. Weight in a distant band can pull a mark far out, and the centre too.", "Densities of states are of both spins, and are converged to about 5%, except beside narrow peaks and in dips. Those at the Fermi level are averaged over about 0.1 eV, so beside a steep edge they take in its tail.", "The rest of the states lies in shells that aren't named, such as most elements' outer s, or in no orbital, as between the atoms. Most metals' empty p shells aren't projected on, so their neighbours' counts and shares take in part of that weight.", "The d shell of Y is wide enough to take in part of the neighbours' states, so its weight in the filled states and at the Fermi level can be too high."], "caution": "The crystal's structure or ground state is in some doubt; see the notes after the results.", "structure": {"cell": {"a": 7.758, "c": 13.39}, "sites": [["Y", "4c", 0, 0, 0], ["Y", "16l", 0.1602, 0.6602, 0.1449], ["Ge", "4a", 0, 0, 0.25], ["Ge", "8h", 0.3564, 0.8564, 0]], "relaxed_in": "r²SCAN", "starting_structure": "a calculated one from the Alexandria database"}, "values": {"filled_shells": {"Y 4d": {"electrons_per_atom": 2.0, "centre_eV": -1.88, "lower_mark_eV": -6.2, "upper_mark_eV": -0.2}, "Ge 4s": {"electrons_per_atom": 1.4, "centre_eV": -8.46, "lower_mark_eV": -9.3, "upper_mark_eV": -6.9}, "Ge 4p": {"electrons_per_atom": 3.2, "centre_eV": -2.3, "lower_mark_eV": -3.7, "upper_mark_eV": -1.1}}, "states_at_the_fermi_level_per_eV_per_atom": 0.66, "mean_states_per_eV_per_atom_in_ranges_from_the_fermi_level": {"−1.5 to 0 eV": 0.54, "−0.3 to 0 eV": 0.64, "0 to 0.3 eV": 0.83, "0 to 1.5 eV": 0.77}, "shares_at_the_fermi_level_percent": {"Y 4d": 84, "Ge 4p": 8, "Ge 4s": 1, "the rest": 8}, "states_at_the_fermi_level_per_eV_per_atom_of_its_element": {"Y 4d": 0.89, "Ge 4s": 0.009, "Ge 4p": 0.13}}, "ground_state": {"method": "r²SCAN", "program": "our DFT code", "energy_above_hull_meV_per_atom": 81, "magnetic_order": "ferromagnetic"}, "notes_on_the_results": {"notes": ["Within 1.5 eV of the Fermi level the density of states, per eV and atom and averaged over about 0.1 eV, is highest (1.13) at +0.50 eV. It stays above half of that from −0.47 to +1.08 eV. Within 1.5 eV of the Fermi level it is lowest (0.31) at −0.70 eV.", "The remaining notes are on the crystal's structure and ground state.", "The crystal lies 81 meV per atom above another structure of this formula, one from the Materials Project in space group P6_3/mcm.", "DFT often gives a metal weak moments that the real one lacks, so this one's may not be real."]}, "run_times": {"this_property": ["Our DFT code, r²SCAN single point with density of states (16 atoms, 6×6×6 k-mesh, 10×10×10 k-mesh for the density of states, spin-polarised): 99 s on 16 vCPUs (AMD EPYC)."]}}